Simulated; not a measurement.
{"formula": "VCrCoSi", "space_group": "F-43m", "property": "Bader charges", "method": {"name": "r²SCAN, with Bader's analysis of the density", "program": "our DFT code", "known_error": "In our tests on over 100 crystals, our DFT code's and VASP's mean charges of an element differed by 0.01 e in the median, and by about 0.3 e at most, in perchlorates, where our DFT code's match a calculation with all the electrons."}, "notes": ["A Bader charge is not an oxidation state: in a salt it's usually smaller, and in an alloy it also counts how the atoms share the space.", "Our own script averages the atoms' charges, and gives any maximum of the density on a bond between two like atoms of a non-metal or metalloid to those atoms.", "Electrons between the atoms, as in an electride, count as an atom's unless the density has a maximum there.", "The remaining notes are on the crystal's structure and ground state.", "r²SCAN puts the magnetic metals Cr, Fe and Co too low in energy beside many of their compounds, so one that has been made can seem unstable, most of all where that element is among its competing phases."], "caution": "The crystal's structure or ground state is in some doubt; see the notes after the results.", "values": {"mean_charges_e": {"V": 0.93, "Cr": 0.11, "Co": -0.67, "Si": -0.37}, "mean_basin_volumes_Å3": {"V": 9.2, "Cr": 10.7, "Co": 12.1, "Si": 13.0}}, "structure": {"cell": {"a": 5.644}, "sites": [["V", "4a", 0, 0, 0], ["Cr", "4c", 0.25, 0.25, 0.25], ["Co", "4d", 0.75, 0.75, 0.75], ["Si", "4b", 0.5, 0.5, 0.5]], "relaxed_in": "r²SCAN", "starting_structure": "a calculated one from the Open Quantum Materials Database"}, "ground_state": {"method": "r²SCAN", "program": "our DFT code", "energy_above_hull_meV_per_atom": 88, "magnetic_order": "none"}, "notes_on_the_results": {"notes": ["The remaining notes are on the crystal's structure and ground state.", "The ground state's bands, in r²SCAN, touch or overlap only slightly, and that functional can close a real gap."]}, "run_times": {"this_property": ["Our DFT code, r²SCAN single point with Bader charges (4 atoms, 17×17×17 k-mesh): 18 s on 4 vCPUs (Intel Xeon)."]}}